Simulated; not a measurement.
{"formula": "YZr2Pt9", "space_group": "P4/mmm", "property": "optical response and colour of a metal", "method": {"name": "r²SCAN", "program": "dft", "known_error": "In our tests on 21 metals, its reflectance near 633 nm missed the measured one by 4 percentage points in the median, but by 19 to 28 in copper, TiN and AuAl₂, and in an earlier test by 38 in VN."}, "notes": ["The spectrum is that of independent particles, without local fields or spin–orbit coupling. The free electrons' damping isn't calculated, but taken as 0.1 eV. The transitions between bands are smeared by 0.1 eV, and their lifetimes, which would smooth peaks and dips, are left out.", "A reflectance is a flat surface's at normal incidence, and the colour is that of its mirror reflection in daylight. They and ε are means over polarisations. The film is free-standing and has that mean ε, and the sunlight is AM1.5G. The sphere is far smaller than the wavelength, and a value for a range is a mean over photon energy.", "The lowest plasmon is taken as the first energy at which ε₁ rises through zero with an ε₂ under 2, or under 5 if that zero is sharp. The strongest peak of energy loss can lie far higher. Over 8 eV ε₁ often grazes zero, so the plasmon can be many eV wide, and another zero could have counted. Its energy hasn't been tested against measurement."], "values": {"unscreened_plasma_energy_of_free_electrons_eV": 3.5, "polarisation_of_plasmon_and_onset": "none, as they are those of the mean ε", "lowest_plasmon_eV": 12.87, "interband_onset_eV": null, "reflectance_percent": {"450 nm": 63, "550 nm": 57, "633 nm": 59, "650 nm": 59}, "permittivity_at_633_nm": {"ε1": 17, "ε2": 38}, "interband_ε2": {"0.5 eV": 7.9, "0.75 eV": 7.6, "1 eV": 13, "1.25 eV": 14, "1.5 eV": 21, "2 eV": 36, "3 eV": 29, "5 eV": 11}, "colour_CIELAB": {"L*": 80, "a*": 3, "b*": -4, "C*": 5}, "sunlight_absorbed_by_an_opaque_piece_percent": 45, "daylight_through_a_10_nm_film_percent": 12, "width_of_hyperbolic_range_eV": 0.0, "absorption_of_a_small_sphere_in_water_um2_per_um3": {"400 to 700 nm": 6.8, "700 to 1350 nm": 1.9}, "mean_interband_ε2_from_800_to_2500_nm": 13}, "structure": {"cell": {"a": 4.045, "c": 12.146}, "sites": [["Y", "1a", 0, 0, 0], ["Zr", "2g", 0, 0, 0.3334], ["Pt", "1c", 0.5, 0.5, 0], ["Pt", "2e", 0, 0.5, 0.5], ["Pt", "2h", 0.5, 0.5, 0.3369], ["Pt", "4i", 0, 0.5, 0.174]], "relaxed_in": "r²SCAN", "starting_structure": "a calculated one from the Alexandria database"}, "ground_state": {"method": "r²SCAN", "program": "dft", "energy_above_hull_meV_per_atom": 0, "magnetic_order": "none"}, "notes_on_the_results": {"notes": ["The mean ε₁ first rises through zero at 0.62 eV, but with an ε₂ of 13 that is too damped to count as a plasmon. The lowest zero that is sharp, or has little loss, is the plasmon at 12.87 eV.", "Up to 8 eV, the mean ε₂ of the transitions between bands has local peaks of 38 at 1.9 eV and 38 at 2.7 eV. It is already over 1 at 0.3 eV, the lowest energy that is looked at, so no onset is given. A clear window, in which it stays under 1 just above the plasmon, is looked for only where the plasmon lies under 5 eV.", "Between 0.5 and 5 eV, a small sphere of it in water absorbs with its most prominent peak at 0.61 eV, where its cross-section for each volume is 4.6 μm² per μm³ and ε is −1.2 + 13i for the polarisation that absorbs most. By 5 eV that cross-section has risen further, to 48. The sphere's plasmon needs ε₁ near −3.5 and a small ε₂.", "From 3.80 eV to 4.10 eV, ε₁ is negative for one polarisation and positive for another, and that is the widest of several such stretches. But to count as hyperbolic it has to be larger in size than ε₂ in both, and no such range is 0.05 eV wide. Within that stretch it comes nearest at 3.90 eV, where ε is −0.88 + 16i across c and 0.93 + 16i along c."]}, "run_times": {"this_property": ["r²SCAN single point with independent-particle optics (12 atoms, 288 k-points, 219 bands, k·p interpolation between the k-points): 3.6 min on 4 vCPUs (AMD EPYC)."]}}